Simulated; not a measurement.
{"formula": "UTe4Cl6", "space_group": "C2/m", "property": "magnetic ground state among collinear orders", "method": {"name": "r²SCAN+rVV10", "program": "dft", "known_error": "On compounds of Ce, Yb and the actinides in our tests, it told rightly whether a magnet has a net moment or is an antiferromagnet in 29 of 41, and gave moments to 30 of 43 that have no magnetic order. Its competing phases and elements may have used any of our builds. Put on one zero, their energies agreed within 0.13 meV per atom in nine of ten, but about one magnetic run in fifty ended in another state."}, "notes": ["The moments are spins alone, and a site's is that within a sphere whose radius is about 0.4 of its atom's shortest bond.", "A label such as Cl1 counts that element's sites, in the structure's order.", "The values with spin–orbit coupling rest on a further run, with no atom moved and the spins started along c. All the others leave it out. A small change in an actinide's spin doesn't show that the coupling matters little.", "The polarisation is averaged over about 0.1 eV.", "A partly filled 5f shell has several states in r²SCAN, and a calculation can end in one that is up to 0.1 eV per atom above the lowest, with another gap and another ranking of the magnetic orders.", "The moments on uranium are the spins alone, without the orbital moment, which opposes the spin and is usually as large or larger. The real moments on uranium, and their order, may be quite different, or they may vanish.", "r²SCAN+rVV10 can give a metal moments that are too large, or that the real one lacks, and can choose the wrong order."], "caution": "Some of these results are doubtful; see the notes after them.", "structure": {"cell": {"a": 11.678, "b": 10.104, "c": 6.751, "beta": 110.83}, "sites": [["U", "2a", 0, 0, 0], ["Te", "4h", 0, 0.3102, 0.5], ["Te", "4i", 0.4125, 0, 0.6907], ["Cl", "4i", 0.1237, 0, 0.7519], ["Cl", "8j", 0.1474, 0.1845, 0.2273]], "relaxed_in": "r²SCAN+rVV10", "starting_structure": "a calculated one from the Alexandria database"}, "values": {"magnetic_order": "ferromagnetic", "kind_of_order_is_decided_in_this_method": false, "net_moment_μB_per_formula_unit": 1.94, "magnetisation_T": 0.061, "site_moments_μB": {"U": 1.73, "Cl1": -0.03}, "spin_polarisation_at_fermi_level_percent": 64, "with_spin_orbit": {"sizes_of_spin_moments_μB": {"U": 1.56}, "net_spin_moment_μB_per_formula_unit": 1.86}, "without_it_on_the_same_k_points": {"sizes_of_spin_moments_μB": {"U": 1.73}, "net_spin_moment_μB_per_formula_unit": 2.0}, "list_of_orders": [{"order": "spins opposed in all of the U–U pairs at 6.71 Å and half at 7.78 Å", "energy_meV_per_magnetic_atom": -3.5}, {"order": "spins opposed in none of the U–U pairs at 6.71 Å and all at 7.78 Å", "energy_meV_per_magnetic_atom": -1.6}, {"order": "spins opposed in all of the U–U pairs at 6.71 Å and all at 7.78 Å", "energy_meV_per_magnetic_atom": 0.0}, {"order": "parallel spins", "energy_meV_per_magnetic_atom": 0}]}, "ground_state": {"method": "r²SCAN+rVV10", "program": "dft", "energy_above_hull_meV_per_atom": 31}, "notes_on_the_results": {"notes": ["By their coarse meshes of k-points, the list's energies can be several meV off.", "The magnetic order is undecided, since the lowest states are too close to rank with confidence. One of them has opposed spins and no net moment, and the values are for another.", "This is the lowest state found from 12 collinear starts. The list's distances and energies, per U, are from rougher runs with fewer k-points, on the structure to which parallel spins first relaxed. With the two compared states relaxed and with the full k-points, the best other state lies 0.3 meV per U higher. The list leaves out further states, from +2.0 up.", "Parallel spins gain 7.2 meV per U by a distortion that changes the crystal's symmetry, to which an opposed order led, and the comparison allows for that. Much of that gain may come from another filling of the f orbitals, and not from the atoms' moves.", "A distortion to a lower symmetry strains the crystal by up to 1.0% and shifts atoms by up to 0.02 Å, which is averaged out in the structure that is given.", "It isn't a half-metal: the minority spin has a gap of 0.92 eV, but the Fermi level lies 0.05 eV above it. r²SCAN puts the filled 5f levels of uranium too high and the empty ones too low, which can close a gap, and then makes its magnetic order and spin polarisation unreliable. Such salts are usually insulators, so the real crystal may well have a gap.", "Spin–orbit coupling takes the ground state's density of states at the Fermi level from 0.48 to 0.58 per eV per atom."]}}